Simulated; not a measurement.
{"formula": "Hf2Ni", "space_group": "C2/m", "property": "plasma frequency and Fermi velocity", "method": {"name": "r²SCAN", "program": "The DFT code and BoltzTraP2 26.3.1", "known_error": "In our tests on 28 metals, its plasma frequencies missed the measured ones by 13% in the median and were mostly too high, most of all in the magnets Fe and FeSn, at 1.7 and 2.6 times the measured."}, "notes": ["BoltzTraP2 interpolated the bands from 3727 irreducible k-points. The sums over the Fermi surface are at 300 K, without spin–orbit coupling. The plasma frequency is Drude's, unscreened. All electrons are taken to have one mean free path λ, which isn't calculated. Correlations that make electrons heavier are left out."], "caution": "The crystal's structure or ground state is in some doubt; see the notes after the results.", "structure": {"cell": {"a": 10.654, "b": 3.207, "c": 7.705, "beta": 124.18}, "sites": [["Hf", "4i", 0.0814, 0, 0.3603], ["Hf", "4i", 0.3408, 0, 0.9326], ["Ni", "4i", 0.3658, 0, 0.3365]], "relaxed_in": "r²SCAN", "starting_structure": "a calculated one from the Alexandria database"}, "values": {"plasma_frequency_eV": 2.95, "rms_fermi_velocity_1e5_m_per_s": 2.61, "resistivity_times_mean_free_path_1e-16_ohm_m2": 15.7, "lowest_plasma_frequency_eV": 2.5, "highest_plasma_frequency_eV": 3.34, "resistivity_times_mean_free_path_along_best_axis_1e-16_ohm_m2": 12.9, "resistivity_times_mean_free_path_along_worst_axis_1e-16_ohm_m2": 20.1}, "ground_state": {"method": "r²SCAN", "program": "dft", "energy_above_hull_meV_per_atom": 28, "magnetic_order": "none"}, "notes_on_the_results": {"notes": ["The plasma frequency is 3.34 eV along b, 2.95 at 7° from [10−1] and 2.50 at 15° from [101], with a root mean square of 2.95. On their own k-mesh, these sums have 0.89 states per eV and atom at the Fermi level.", "The resistivity times λ is 12.9 × 10⁻¹⁶ Ω m² along b, 15.5 at 9° from [10−1] and 20.1 at 13° from [101], with a harmonic mean of 15.7.", "The remaining notes are on the crystal's structure and ground state.", "Another structure of this formula, a measured one (COD 1524523) in space group I4/mcm, lies 15 meV per atom below the crystal."]}, "run_times": {"this_property": ["r²SCAN single point with band energies (6 atoms, 400 k-points, bands at 205 k-points): 31 s on 4 vCPUs (Intel Xeon).", "r²SCAN single point with band energies, 8 runs (6 atoms, 400 k-points): from 12 s (bands at 320 k-points) to 28 s (bands at 1,243 k-points) on 16 vCPUs (Intel Xeon), summing to 2.6 min.", "BoltzTraP2, band interpolation and Boltzmann transport, 3 runs (6 atoms, 7 bands): from 5 s (205 irreducible k-points) to 14 s (1,318 irreducible k-points) on 4 vCPUs (AMD EPYC), summing to 24 s.", "BoltzTraP2, band interpolation and Boltzmann transport (6 atoms, 7 bands, 3,727 irreducible k-points): 26 s on 32 vCPUs (AMD EPYC).", "Together these used 59 vCPU-minutes."]}}